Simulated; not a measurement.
{"formula": "VMo2Si", "space_group": "P4_2/mmc", "property": "Bader charges", "method": {"name": "r²SCAN, with Bader's analysis of the density", "program": "our DFT code", "known_error": "In our tests on over 100 crystals, our DFT code's and VASP's mean charges of an element differed by 0.01 e in the median, and by about 0.3 e at most, in perchlorates, where our DFT code's match a calculation with all the electrons."}, "notes": ["A Bader charge is not an oxidation state: in a salt it's usually smaller, and in an alloy it also counts how the atoms share the space.", "Our own script averages the atoms' charges, and gives any maximum of the density on a bond between two like atoms of a non-metal or metalloid to those atoms.", "Electrons between the atoms, as in an electride, count as an atom's unless the density has a maximum there."], "caution": "The crystal's structure or ground state is in some doubt; see the notes after the results.", "values": {"mean_charges_e": {"V": 0.73, "Mo": 0.05, "Si": -0.83}, "mean_basin_volumes_Å3": {"V": 10.7, "Mo": 15.0, "Si": 15.3}}, "structure": {"cell": {"a": 4.858, "c": 4.747}, "sites": [["V", "2e", 0, 0, 0.25], ["Mo", "4k", 0.2487, 0.5, 0.5], ["Si", "2c", 0, 0.5, 0]], "relaxed_in": "r²SCAN", "starting_structure": "a calculated one from the Open Quantum Materials Database"}, "ground_state": {"method": "r²SCAN", "program": "our DFT code", "energy_above_hull_meV_per_atom": 30, "magnetic_order": "none"}, "notes_on_the_results": {"notes": ["The remaining notes are on the crystal's structure and ground state.", "The crystal lies 30 meV per atom above another structure of this formula, one from OQMD in space group Ama2."]}, "run_times": {"this_property": ["Our DFT code, r²SCAN single point with Bader charges (8 atoms, 768 k-points): 16 s on 4 vCPUs (AMD EPYC)."]}}